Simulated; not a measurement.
{"step": "CpH* → (Cp)* + H*", "abbreviations": {"CpH": "cyclopentadiene, C5H6", "Cp": "cyclopentadienyl, C5H5"}, "face": "Mo(110)", "about": "Part of a network of reactions for the thermal atomic layer deposition of Mo on itself. The slab was cut from the crystal at rev-vdW-DF2's lattice (a = 3.149 Å), and is 6.7 Å thick, with its lowest 50% of atoms held. In rev-vdW-DF2's tests of this slab with Cl, CO and an adatom, a finer k-mesh than the energies' moved an energy of adsorption by up to 0.03 eV (1.5%), a wider cell (where the site was the same) by 0.02 eV (0.8%), and more held layers by 0.02 eV (0.9%), where the percentages are of those energies' mean size. ", "method": "Plane-wave PAW DFT in our DFT code. rev-vdW-DF2 made the structures and vibrations, from starts that learned potentials proposed, and r²SCAN+rVV10, optB88-vdW and RPBE are single points on those structures. optB88-vdW is close kin to rev-vdW-DF2, so their agreement shows little, and RPBE has no dispersion, so it binds large fragments too weakly. A star marks what is adsorbed. Each fragment is alone in its cell on a clean face, where a film that grows is crowded and rough. Energies are electronic, with no zero-point energy unless they say so. The slab is Mo64, with its lowest 32 atoms held, in a cell of 1.12 nm² by 22.5 Å, with a dipole correction. Its k-mesh is 2×2 shifted for structures and 3×3 for energies, which are extrapolated from a Gaussian smearing of 0.2 eV. Each energy had a search for lower electronic states. rev-vdW-DF2's also tested for a magnet, and the other methods have spin only where it found one. Wavenumbers are with the slab held still, so by the reduced mass the stretch of a bond to one of its atoms is too low, by up to about half where that atom is much the lighter. Reactants and products are each at their lowest found, and apart, from runs that aren't among those timed here. Free molecules and solids were relaxed in rev-vdW-DF2 too, in cells and meshes of their own, and each method has one cutoff for them and the slab. Atoms count as bonded within 1.22 times the sum of their covalent radii plus 0.1 Å, and hollows of different stacking aren't told apart.", "search": "The learned potential PET-MAD began 18 scans and 40 guesses with the bonds half made, and refined the lowest, which it also tried at 24 other places. Another learned potential climbed from 32 copies of the lowest tops. DFT tried 4 of the lowest paths, and a lower one may exist. Moves between sites and conformers are taken to be faster than the step. One calculator jumped between all these structures, which is the likely cause of any warning on its trajectory's energy.", "known_errors": ["Against 15 barriers of small molecules on Ru, Rh, Ir and NiAl, derived from measurements (three are those of functionals that match molecular beams, one of them RPBE), the mean absolute error was 0.41 eV (46% of the mean size) in rev-vdW-DF2, 0.50 (55%) in r²SCAN+rVV10, 0.35 (39%) in optB88-vdW and 0.16 (18%) in RPBE. On average rev-vdW-DF2 put the 7 from the gas 0.56 eV (77%) too low, the 5 splittings on the surface 0.29 eV (31%) too low and the 3 recombinations 0.28 eV (22%) too high. In rev-vdW-DF2, 29 differences between them of over 0.2 eV (0.87 on average) were 58% off, and 86% had the right sign. So rev-vdW-DF2 missed our pass mark (0.2 eV and 25%, with differences under 50% off and 85% right in sign). RPBE met it. Trends between faces are barely tested. No measured case had a halogen, a precursor or a large ligand, or was on Mo or a silicide.", "A random 162 steps were searched again on PET-MAD alone, about three times as hard and from another seed. In rev-vdW-DF2 its top was over 0.1 eV lower (about 14% of a typical barrier) in 24, and that much higher in 11. Only 10 of the lower ones were converged saddles that lead to the products, and those were at most 0.5 eV lower.", "As a test of the program alone, VASP made r²SCAN+rVV10 single points on the same structures for 1099 steps of smaller fragments without spin. Its barriers differed from our DFT code's by a mean 0.004 eV (0.6% of their mean size), and by at most 0.03."], "outcome": "The top is a saddle that was converged on DFT's forces, with a negative curvature along its mode. DFT relaxations from its two sides gave the structures before and after it. Those could stop at 0.05 eV/Å, so either may be a shelf and no true minimum.", "top_above_the_reactants_eV": {"rev-vdW-DF2": 0.25, "r²SCAN+rVV10": 0.25, "optB88-vdW": 0.32, "RPBE": 0.32, "range": "0.07 eV, 25% of their mean size (0.07 eV without RPBE)"}, "top_above_the_free_molecule_eV": {"rev-vdW-DF2": -2.27, "r²SCAN+rVV10": -2.56, "optB88-vdW": -2.04, "RPBE": -0.8, "range": "1.76 eV, 92% of their mean size (0.52 eV without RPBE)", "signs": "agree"}, "reaction_energy_eV": {"rev-vdW-DF2": -0.68, "r²SCAN+rVV10": -0.73, "optB88-vdW": -0.66, "RPBE": -0.63, "range": "0.10 eV, 15% of their mean size (0.07 eV without RPBE)", "signs": "agree"}, "rates": {"about": "By transition-state theory, at kT/h over the highest in free energy of the top and the two sides, with no tunnelling, diffusion or count of equivalent paths. Where two fragments meet, a constant is per site, and is to be multiplied by both coverages. The adsorbate's atoms vibrate harmonically on a rigid slab, with imaginary modes and those under 50 cm⁻¹ raised to that, which understates the entropy of what is loosely bound.", "°C": [200, 300, 400], "forward": {"rev-vdW-DF2_zero_point_change_to_the_top_eV": -0.16, "rev-vdW-DF2_prefactor_over_the_top_at_300_°C_per_s": "1.1e+13", "log10_rate_constant_per_s": {"rev-vdW-DF2": [12.0, 12.2, 12.4], "r²SCAN+rVV10": [12.0, 12.2, 12.4], "optB88-vdW": [11.2, 11.6, 11.9], "RPBE": [11.3, 11.7, 11.9], "range": [0.8, 0.6, 0.5], "range_without_RPBE": [0.8, 0.6, 0.5]}}, "backward": {"rev-vdW-DF2_zero_point_change_to_the_top_eV": -0.04, "rev-vdW-DF2_prefactor_over_the_top_at_300_°C_per_s": "9.4e+12", "log10_rate_constant_per_s": {"rev-vdW-DF2": [3.5, 5.2, 6.4], "r²SCAN+rVV10": [2.9, 4.7, 6.0], "optB88-vdW": [2.9, 4.7, 6.0], "RPBE": [3.3, 5.0, 6.2], "range": [0.6, 0.5, 0.4], "range_without_RPBE": [0.6, 0.5, 0.4]}}, "from_the_gas": {"about": "Of an ideal gas that is trapped at every collision, and then either leaves or takes this step, on 15 sites a nm².", "collisions_per_site_and_s_at_10_Pa": [9900.0, 9000.0, 8300.0], "log10_chance_per_collision": {"rev-vdW-DF2": [0.0, 0.0, 0.0], "r²SCAN+rVV10": [0.0, 0.0, 0.0], "optB88-vdW": [0.0, 0.0, 0.0], "RPBE": [0.0, 0.0, 0.0], "range": [0.0, 0.0, 0.0], "range_without_RPBE": [0.0, 0.0, 0.0]}}}, "in_rev-vdW-DF2": {"apart": {"CpH*": "C to 1 Mo (×2); C to 2 Mo (×2)", "(Cp)*": "C to 2 Mo (×4); C to 1 Mo", "H*": "H to 3 Mo"}, "along_the_path": {"before": {"eV_against_the_top_on_the_structures_mesh": -0.18, "parting_C7–H8_Å": 1.16, "bonded": "C to 1 Mo (×2); C to 2 Mo (×3); H to 1 Mo"}, "top": {"eV_against_the_top_on_the_structures_mesh": 0.0, "parting_C7–H8_Å": 1.48, "bonded": "C to 1 Mo (×3); C to 3 Mo; C to 2 Mo; H to 1 Mo"}, "after": {"eV_against_the_top_on_the_structures_mesh": -0.66, "parting_C7–H8_Å": 2.56, "bonded": "C to 1 Mo (×3); C to 3 Mo; C to 2 Mo; H to 3 Mo"}}, "at_the_top": {"bonds_to_the_slab_Å": {"C1–Mo(s)": [2.17], "C3–Mo(s)": [2.4, 2.52, 2.63], "C5–Mo(s)": [2.36, 2.4], "C7–Mo(s)": [2.3], "H8–Mo(s)": [1.82], "C10–Mo(s)": [2.36]}, "own_bonds_Å": {"C1–C3": 1.48, "C3–C5": 1.53, "C5–C7": 1.49, "C1–C10": 1.46, "C7–C10": 1.5}, "bader_charge_e": -1.16, "bader_charges_e": {"C1": -0.19, "C3": -0.34, "C5": -0.32, "C7": -0.12, "C10": -0.25}, "work_function_eV": {"clean": 4.84, "with_it": 4.12}, "d_band_centre_of_the_bonded_atoms_when_clean_eV": -0.21, "largest_move_of_a_slab_atom_Å": 0.15, "wavenumbers_cm-1": "920i 93 129 185 269 315 379 529 574 626 677 682 695 762 832 870 882 897 938 993 1012 1069 1148 1180 1208 1259 1270 1688 2892 2979 2987 2998 3070", "structure_Å": "C1 0.00 0.00 2.21; H2 0.94 0.09 2.76; C3 -0.64 -1.29 1.89; H4 -0.18 -2.20 2.34; C5 -2.15 -1.10 2.00; H6 -2.74 -1.81 2.60; C7 -2.37 0.34 2.32; H8 -3.33 1.19 1.57; H9 -2.94 0.55 3.23; C10 -1.04 1.02 2.12; H11 -0.88 2.01 2.56; Mo(s) -0.22 0.21 0.06; Mo(s) -2.11 -2.41 0.03; Mo(s) 0.62 -2.44 0.03; Mo(s) -3.07 0.11 0.14"}}, "notes": ["No barrier was sought between the gas and its adsorbed state."], "run_times": ["a search for a fragment's poses with the learned potential PET-MAD (75 atoms): 205 s on 16 vCPUs (AMD EPYC).", "a search for a step's saddles with the learned potential PET-MAD (75 atoms): 267 s on 16 vCPUs (AMD EPYC).", "rev-vdW-DF2 search for a saddle and its ends in our DFT code, with the learned potential PET-MAD choosing the steps, 2 runs (75 atoms): 365 to 587 s each on 16 vCPUs (AMD EPYC).", "rev-vdW-DF2 relaxation of a slab in our DFT code (64 atoms): 29 s on 16 vCPUs (AMD EPYC).", "rev-vdW-DF2 single point on a slab in our DFT code, with a search for lower electronic states, 3 runs (64 to 75 atoms): 19 to 292 s each on 16 vCPUs (AMD EPYC).", "r²SCAN+rVV10 single point on a slab in our DFT code, with a search for lower electronic states, 2 runs (64 to 75 atoms): 123 to 156 s each on 16 vCPUs (AMD EPYC).", "optB88-vdW single point on a slab in our DFT code, with a search for lower electronic states, 2 runs (64 to 75 atoms): 37 to 53 s each on 16 vCPUs (AMD EPYC).", "RPBE single point on a slab in our DFT code, with a search for lower electronic states, 2 runs (64 to 75 atoms): 32 to 52 s each on 16 vCPUs (AMD EPYC, Intel Xeon).", "searches for saddles and their ends with a learned potential, and not DFT (75 atoms): 16 s on one shared H100.", "rev-vdW-DF2 force constants of an adsorbate by finite differences in our DFT code, 2 runs (75 atoms): 365 to 406 s each on 16 vCPUs (AMD EPYC)."]}